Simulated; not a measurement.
{"formula": "La5Si3N9", "space_group": "Cmce", "property": "surface energy and band edges", "of": {"face": "(1 1 0)", "termination": "half a plane of La4N4, with La at 0.26 Å beneath it as cut"}, "method": {"name": "r²SCAN on a slab, with HSE06 for the band edges that are marked so", "program": "dft", "known_error": "In our tests on ten faces, ionisation energies were on average 0.4 eV off in HSE06 and 0.8 in r²SCAN, and up to 1.1 and 1.7 too low (MgO), and seven faces' affinities 0.3 and 0.4 eV off on average, and up to 0.9 and 1.2; the surface energy is untested."}, "notes": ["The band edges are the crystal's own, and leave out the face's states in the gap.", "The cut leaves half of one plane on each side, and a face that ends in a whole plane can have very different values.", "The cut breaks 28.7 La–N (2.41 to 3.10 Å) and 1.6 Si–N (1.73 Å) bonds per nm², besides 1.6 La–N (3.37 Å) contacts, for the two new faces together.", "The slab is bare and stoichiometric. A learned potential (PET-OMat) chose its cut and starting positions, from which r²SCAN relaxed it, with its middle held. A reconstruction may have been missed.", "The remaining notes are on the crystal's structure and ground state.", "The gap in r²SCAN is typically 20 to 30% too narrow, by our tests."], "caution": "Some of these results are doubtful; see the notes after them.", "values": {"surface_energy_J_per_m2": 1.49, "ionisation_energy_eV": 2.96, "electron_affinity_eV": 0.67, "ionisation_energy_hse06_eV": 3.28, "electron_affinity_hse06_eV": 0.36, "gap_at_face_eV": 1.61, "empty_surface_states_below_conduction_bottom_eV": 0.69, "tensile_surface_stress_averaged_over_directions_N_per_m": -0.5, "outer_atoms_move_out_from_slab_middle_A": {"N": {"least": -0.15, "greatest": -0.01}, "La": {"least": -0.34, "greatest": -0.14}}}, "structure": {"cell": {"a": 10.677, "b": 11.435, "c": 16.032}, "sites": [["La", "8d", 0.2068, 0, 0], ["La", "8f", 0, 0.0038, 0.3863], ["La", "8f", 0, 0.0179, 0.8378], ["La", "16g", 0.2106, 0.2436, 0.6305], ["Si", "8e", 0.25, 0.0357, 0.25], ["Si", "8f", 0, 0.2223, 0.2737], ["Si", "8f", 0, 0.2381, 0.4824], ["N", "8f", 0, 0.1365, 0.0444], ["N", "8f", 0, 0.1626, 0.7056], ["N", "8f", 0, 0.2299, 0.8757], ["N", "16g", 0.1246, 0.1304, 0.2575], ["N", "16g", 0.1312, 0.1471, 0.4996], ["N", "16g", 0.2382, 0.0354, 0.8453]], "relaxed_in": "r²SCAN", "starting_structure": "a calculated one from the Materials Project", "slab": {"atoms": 204, "thickness_A": 23.4, "surface_cell": {"a": 7.82, "b": 16.03, "gamma": 90.0}}}, "ground_state": {"method": "r²SCAN", "program": "dft", "energy_above_hull_meV_per_atom": 0, "magnetic_order": "none"}, "notes_on_the_results": {"notes": ["The lowest of the face's empty states lies only 1.35 eV under the vacuum level, and so may reach well outside the face.", "Another cut of this face gives 1.49 J/m²."]}, "run_times": {"this_property": ["The learned potential PET-OMat, first guess at the structure, which DFT may not use (68 atoms): 12 s on 4 vCPUs (Intel Xeon).", "The learned potential PET-OMat, screening and relaxations of candidate slabs, 5 runs: from 10 s (at most 128 atoms) to 12 min (at most 200 atoms, 6 faces) on 16 vCPUs, summing to 23 min.", "r²SCAN relaxation in a fixed cell, 8 runs (cell with vacuum): from 43 s (68 atoms, 9 k-points, 7 steps) to 3.3 min (204 atoms, 3 k-points, 7 steps) on 16 vCPUs, summing to 16 min.", "r²SCAN single point, 20 runs: from 11 s (68 atoms, 4 k-points, cell with vacuum) to 7.2 min (136 atoms, 49 k-points, cell with vacuum) on 16 vCPUs (AMD EPYC), summing to 34 min.", "r²SCAN single point with band energies, 6 runs: from 11 s (68 atoms, 8 k-points, bands at 1 k-point) to 7.1 min (204 atoms, 6 k-points, bands at 17 k-points, cell with vacuum) on 16 vCPUs (AMD EPYC), summing to 21 min.", "HSE06 single point with band energies (68 atoms, 8 k-points, bands at 2 k-points): 89 s on 32 vCPUs (Intel Xeon).", "HSE06 single point, 4 runs (cell with vacuum): from 61 s (68 atoms, 4 k-points) to 7.3 min (136 atoms, 3 k-points) on 16 vCPUs (AMD EPYC), summing to 14 min.", "Together these used 29 vCPU-hours.", "These runs were for 6 cuts of its faces together."]}}